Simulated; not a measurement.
{"formula": "CaAg2V4O12", "space_group": "P4/nbm", "property": "electric field gradients and quadrupole couplings", "method": {"name": "r²SCAN", "program": "dft", "known_error": "In our tests on 74 crystals, 83 quadrupole couplings of various elements lay typically 10% from the measured ones, and within 25% four times in five, though small ones can be far off."}, "notes": ["The gradients are for atoms at rest. Vzz is the tensor's principal value of largest size. A coupling is the size of eQVzz/h, for the isotope's tabulated quadrupole moment Q (Stone, IAEA, INDC(NDS)-0833, 2021). A site's number counts its element's sites in the structure's order.", "The remaining notes are on the crystal's structure and ground state.", "r²SCAN puts Cu's and Ag's filled d levels too high, so such a compound's gap is typically 0.8 to 1.5 eV too narrow, and can close."], "caution": "Some of these results are doubtful; see the notes after them.", "structure": {"origin_choice": 2, "cell": {"a": 10.337, "c": 4.972}, "sites": [["Ag", "4e", 0, 0, 0], ["Ca", "2a", 0.25, 0.25, 0], ["V", "8l", 0.5267, 0.25, 0.5], ["O", "8m", 0.1299, 0.8701, 0.353], ["O", "16n", 0.0606, 0.1815, 0.2596]], "relaxed_in": "r²SCAN", "starting_structure": "a calculated one from the Materials Project"}, "values": {"sites": {"Ag": {"Vzz_1e21_V_per_m2": 3.64, "asymmetry": 0.16}, "Ca": {"Vzz_1e21_V_per_m2": 1.33, "asymmetry": 0.0, "isotope": "43Ca", "quadrupole_coupling_size_MHz": 1.31, "highest_NQR_line_MHz": 0.281}, "V": {"Vzz_1e21_V_per_m2": -5.15, "asymmetry": 0.4, "Vzz_axis": "at 33° to its shortest bond (to O)", "isotope": "51V", "quadrupole_coupling_size_MHz": 6.48, "highest_NQR_line_MHz": 1.36}, "O1": {"Vzz_1e21_V_per_m2": -3.56, "asymmetry": 0.76, "isotope": "17O", "quadrupole_coupling_size_MHz": 2.2, "highest_NQR_line_MHz": 0.606}, "O2": {"Vzz_1e21_V_per_m2": 3.06, "asymmetry": 0.99, "isotope": "17O", "quadrupole_coupling_size_MHz": 1.9, "highest_NQR_line_MHz": 0.502}}}, "ground_state": {"method": "r²SCAN", "program": "dft", "energy_above_hull_meV_per_atom": 0, "magnetic_order": "none"}, "notes_on_the_results": {"notes": ["By Löwdin's projections, V's d orbitals hold 3.27 electrons, and dxy + dx²−y² − (dxz + dyz)/2 − dz² is −0.18, with z along the axis of Vzz. These counts move charge from anions to cations, so they compare only between sites with like neighbours, and to about 0.03 electron. A positive imbalance makes Vzz more positive, but uneven p orbitals, which aren't counted, often outweigh it.", "Where the asymmetry is near 1, Vzz's sign and axis say little."]}, "run_times": {"this_property": ["r²SCAN single point with electric field gradients (38 atoms, 72 k-points): 12 s on 16 vCPUs (AMD EPYC).", "r²SCAN single point (38 atoms, 72 k-points): 17 s on 16 vCPUs (AMD EPYC).", "Together these used 7.7 vCPU-minutes."]}}